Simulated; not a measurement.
{"formula": "Ti3Ru2Ag", "space_group": "P4/mmm", "property": "optical response and colour of a metal", "method": {"name": "r²SCAN", "program": "dft", "known_error": "In our tests on 21 metals, its reflectance near 633 nm missed the measured one by 4 percentage points in the median, but by 19 to 28 in copper, TiN and AuAl₂, and in an earlier test by 38 in VN."}, "notes": ["The spectrum is that of independent particles, without local fields or spin–orbit coupling. The free electrons' damping isn't calculated, but taken as 0.1 eV. The transitions between bands are smeared by 0.1 eV, and their lifetimes, which would smooth peaks and dips, are left out.", "A reflectance is a flat surface's at normal incidence, and the colour is that of its mirror reflection in daylight. They and ε are means over polarisations. The film is free-standing and has that mean ε, and the sunlight is AM1.5G. The sphere is far smaller than the wavelength, and a value for a range is a mean over photon energy. The dip is the lowest clear local minimum from 390 to 750 nm, and its place is only rough.", "The lowest plasmon is taken as the first energy at which ε₁ rises through zero with an ε₂ under 2, or under 5 if that zero is sharp. The strongest peak of energy loss can lie far higher. Over 8 eV ε₁ often grazes zero, so the plasmon can be many eV wide, and another zero could have counted. Its energy hasn't been tested against measurement."], "structure": {"cell": {"a": 3.055, "c": 9.892}, "sites": [["Ti", "1a", 0, 0, 0], ["Ti", "2g", 0, 0, 0.3089], ["Ru", "2h", 0.5, 0.5, 0.1579], ["Ag", "1d", 0.5, 0.5, 0.5]], "relaxed_in": "r²SCAN", "starting_structure": "a calculated one from the Alexandria database"}, "values": {"unscreened_plasma_energy_of_free_electrons_eV": 3.81, "least_unscreened_plasma_energy_over_polarisations_eV": 3.27, "polarisation_of_plasmon_and_onset": "across c", "lowest_plasmon_eV": 11.28, "interband_onset_eV": null, "reflectance_percent": {"450 nm": 53, "550 nm": 52, "633 nm": 55, "650 nm": 55}, "permittivity_at_633_nm": {"ε1": 9.6, "ε2": 28}, "dip_in_reflectance": {"wavelength_nm": 510, "reflectance_percent": 51}, "interband_ε2": {"0.5 eV": 33, "0.75 eV": 29, "1 eV": 36, "1.25 eV": 30, "1.5 eV": 26, "2 eV": 28, "3 eV": 27, "5 eV": 11}, "colour_CIELAB": {"L*": 78, "a*": 3, "b*": 0, "C*": 3}, "sunlight_absorbed_by_an_opaque_piece_percent": 44, "daylight_through_a_10_nm_film_percent": 18, "width_of_hyperbolic_range_eV": 0.0, "absorption_of_a_small_sphere_in_water_um2_per_um3": {"400 to 700 nm": 9.2, "700 to 1350 nm": 4.2}, "mean_interband_ε2_from_800_to_2500_nm": 31}, "ground_state": {"method": "r²SCAN", "program": "dft", "energy_above_hull_meV_per_atom": 93, "magnetic_order": "none"}, "notes_on_the_results": {"notes": ["The free electrons' plasma energy is 3.81 eV (4.1 across c and 3.3 along c). The plasmon is given for light polarised across c, where the crystal conducts best. That polarisation's ε₁ first rises through zero at 0.73 eV, but with an ε₂ of 27 that is too damped to count as a plasmon. The lowest zero that is sharp, or has little loss, is the plasmon at 11.28 eV.", "Up to 8 eV, the mean ε₂ of the transitions between bands has a local peak of 27 at 2.9 eV. For light polarised across c, the ε₂ of the transitions between bands is already over 1 at 0.3 eV, the lowest energy that is looked at, so no onset is given. A clear window, in which it stays under 1 just above the plasmon, is looked for only where the plasmon lies under 5 eV.", "At 633 nm, depending on the polarisation, it reflects 57% across c and 53% along c, a contrast of 4 points.", "The absorption of a small sphere of it in water has no strong, clear peak between 0.5 and 5 eV, but rises to 43 μm² per μm³ by 5 eV. The sphere's plasmon needs ε₁ near −3.5 and a small ε₂.", "From 1.35 eV to 1.70 eV, ε₁ is negative for one polarisation and positive for another, and that is the widest of several such stretches. But to count as hyperbolic it has to be larger in size than ε₂ in both, and no such range is 0.05 eV wide. Within that stretch it comes nearest at 1.48 eV, where ε is 13 + 24i across c and −1.9 + 32i along c."]}, "run_times": {"this_property": ["r²SCAN single point with independent-particle optics (6 atoms, 588 k-points, 147-point k-mesh for the optics, 99 bands, k·p interpolation between the k-points): 49 s on 4 vCPUs (Intel Xeon)."]}}